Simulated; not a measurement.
{"formula": "CaScAsO", "space_group": "Pmma", "property": "band gap under pressure", "method": {"name": "r²SCAN, from cells of slightly less and more volume with the shape and atoms relaxed, at 0 K", "program": "dft", "known_error": "In our tests of r²SCAN on nine mostly stiff crystals without moments, the gap's dE/d ln V was on average 1.0 eV from the measured one and its dE/dP 7 meV per GPa, though a soft crystal's error per GPa can be many times that."}, "caution": "Some of these results are doubtful; see the notes after them.", "structure": {"cell": {"a": 6.12, "b": 4.042, "c": 6.67}, "sites": [["Ca", "2e", 0.25, 0, 0.346], ["Sc", "2b", 0, 0.5, 0], ["As", "2e", 0.25, 0, 0.7945], ["O", "2f", 0.25, 0.5, 0.2037]], "relaxed_in": "r²SCAN", "starting_structure": "a calculated one from the Open Quantum Materials Database"}, "values": {"gap_slope_with_pressure_meV_per_GPa": -24.8, "gap_slope_with_log_volume_eV": 1.71, "least_direct_gap_slope_with_log_volume_eV": 1.37, "hydrostatic_bulk_modulus_GPa": 69.2}, "ground_state": {"method": "r²SCAN", "program": "dft", "energy_above_hull_meV_per_atom": 75, "band_gap_eV": 0.1, "magnetic_order": "none"}, "notes_on_the_results": {"notes": ["With 1% less and more volume (steps of 0.01 in ln V), and the shape and atoms relaxed, the pressure changes by +0.71 and −0.68 GPa, which is a bulk modulus of 69.2 GPa. Each 1% of volume changes a by 0.29%, b by 0.32% and c by 0.39%.", "The r²SCAN gap changes by −17 meV when squeezed and by +17 meV when stretched, so dE/d ln V is 1.71 eV and dE/dP is −24.8 meV per GPa.", "The least direct gap changes by −14 meV when squeezed and by +13 meV when stretched, so its dE/d ln V is 1.37 eV and its dE/dP is −19.8 meV per GPa.", "In this method a strain lowers the structure's energy, so it is mechanically unstable, and these results are for it with its symmetry kept.", "The remaining notes are on the crystal's structure and ground state.", "In r²SCAN, a gap as narrow as this crystal's is often half the real one, or less."]}, "run_times": {"this_property": ["r²SCAN relaxation in a fixed cell, 6 runs (8 atoms, 224 k-points): from 6 s (1 step) to 13 s (4 steps) on 16 vCPUs (AMD EPYC), summing to 55 s.", "r²SCAN single point with band energies, 3 runs (8 atoms): from 7 s (224 k-points, bands at 246 k-points) to 7 s (144 k-points, bands at 162 k-points) on 16 vCPUs (AMD EPYC), summing to 21 s.", "Together these used 20 vCPU-minutes."]}}